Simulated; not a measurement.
{"formula": "SiI4", "space_group": "Pa-3", "property": "relaxed structure and ground state", "method": {"name": "r²SCAN+D3", "program": "dft", "in_general": "The crystal is relaxed with density functional theory in a plane-wave PAW code, using r²SCAN+D3, with spin. That is r²SCAN, a meta-GGA functional, with the D3(BJ) correction for dispersion forces. DFT starts from a learned potential's guess (PET-MAD or PET-OMat) where that lies near the starting structure, and from the starting structure too where the guess goes far. A few collinear magnetic orders are tried wherever a moment survives, and the relaxation keeps the starting symmetry unless such an order lowers it. All this is at 0 K, for perfectly ordered crystals, without zero-point energy, spin–orbit coupling or a Hubbard U. D3 adds an attraction between pairs of atoms, whose strength goes by their elements and their numbers of neighbours. It is used with Becke–Johnson damping and without its three-body term. D4 has one, but its pair terms differ too, since they depend on charges and have other fitted numbers. In the binding between layers, chains or molecules, that difference outweighed the triples in about half of 38 crystals that we compared. For some elements the pairs' strength can change abruptly with the number of neighbours, which put steps of up to 75 meV per atom in the energies of their measured crystals as we scaled the cells. Such steps turned up with Cr, Mn, Fe, Co, Ni, Ge, Mo, Tc, Ru, Pd, In, Sn, W, Re, Tl and Pb, though seldom with some of them.", "caveats": ["Spin–orbit coupling, which is left out, may narrow this gap. In our tests on 207 iodides, pooled over methods from PBE and r²SCAN to hybrids and G₀W₀, it took 0.2 eV off the gap in the median, and up to 0.5."]}, "values": {"volume_Å3_per_atom": 42.68, "density_g_per_cm3": 4.17, "formation_energy_eV_per_atom": -0.408, "band_gap_eV": 3.12, "least_direct_gap_eV": 3.12, "magnetic_order": "none"}, "structure": {"cell": {"a": 11.952}, "sites": [["Si", "8c", 0.1302, 0.1302, 0.1302], ["I", "8c", 0.2478, 0.2478, 0.2478], ["I", "24d", 0.007, 0.2486, 0.0178]], "relaxed_in": "r²SCAN+D3", "starting_structure": "a measured one from the Crystallography Open Database", "before_relaxation": {"space_group": "Pa-3", "cell": {"a": 11.98}, "sites": [["Si", "8c", 0.1307, 0.1307, 0.1307], ["I", "8c", 0.2471, 0.2471, 0.2471], ["I", "24d", 0.0081, 0.248, 0.02]]}}, "measured": ["Measured at an unlisted temperature: a = 11.980 Å (Monatshefte für Chemie 131, 813, 2000; COD 1525681). The relaxed volume is 0.7% smaller. In the measured cell, the relaxed fractional coordinates put every atom within 0.03 Å of its measured place."], "notes_on_the_results": {"notes": ["Relaxed SiI₄: space group Pa-3, 40 atoms in the primitive cell, 42.68 Å³ per atom, 4.17 g/cm³", "Neighbours: Si has 4 I at 2.44 Å [SiI₄ tetrahedron]. I1 has 1 Si at 2.44 Å. I2 has 1 Si at 2.44 Å.", "The strongest bonds, judged by their lengths, form separate SiI₄ groups, and the shortest contact between those is I–I at 4.17 Å.", "Formation energy: −0.408 eV per atom, from Si (space group Fd-3m) and solid I₂ (space group Cmce).", "Magnetism: no moments survive from a start with parallel spins.", "Band gap (r²SCAN+D3): 3.12 eV, direct, at Γ. Spin–orbit coupling, which is left out, may narrow this gap. In our tests on 207 iodides, pooled over methods from PBE and r²SCAN to hybrids and G₀W₀, it took 0.2 eV off the gap in the median, and up to 0.5."]}, "run_times": {"this_calculation": ["r²SCAN+D3 single point (40 atoms, 2×2×2 k-mesh, spin-polarised): 22 s on 16 vCPUs (AMD EPYC).", "r²SCAN+D3 relaxation, 2 runs (40 atoms): 15 s (32 k-points, 2 steps) and 26 s (2×2×2 k-mesh, 6 steps) on 16 vCPUs (AMD EPYC).", "r²SCAN+D3 single point with band energies, 2 runs (40 atoms, 2×2×2 k-mesh): 10 s (bands at 2 k-points) and 14 s (bands at 6 k-points) on 16 vCPUs (AMD EPYC).", "s-dftd3, D3 dispersion energies at several volumes (40 atoms): 1 s on 4 vCPUs (Intel Xeon).", "Together these used 23 vCPU-minutes."]}}